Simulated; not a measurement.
{"property": "migration barrier of a dopant or an impurity", "host": "C", "host_structure": "diamond-cubic", "guest": "Ge", "defect": "interstitial Ge", "charge": 0, "unpaired_electrons": 2, "choice_of_charge": "A rough first look in r²SCAN tried the charges +4, +2 and 0. This one was taken as the lowest of those over part of the gap. It needn't be the stable one at a given Fermi level.", "definition": "The highest point of the lowest path that was found on which the guest can travel without end in at least one direction, counted from the defect's lowest form (a form is a relaxed local minimum), at a fixed charge and spin. As for diffusion in equilibrium, the path needn't pass through that form, though a guest that starts there has to get out of it first. The guest may take a host atom's site while that atom stays beside it (within 3.3 Å for the lowest form, unless the path has a lower one, and about 4.7 Å on the way, or 0.3 Å more in the larger cell). It leaves out the energy to form the defect, and any trapping at others.", "method": "Plane-wave PAW DFT in our DFT code, on the host's r²SCAN lattice, with the supercell fixed and all atoms free. Forms were relaxed from many starts and joined by climbing-image elastic bands, in r²SCAN at 420 eV, in 128 sites with one mean-value k-point. The search then went on from its low forms and hops in 432 sites with the Γ point. In all it took 309 relaxations and 319 bands in r²SCAN. r²SCAN's barrier is from single points on the deciding structures, at 520 eV with one mean-value k-point. HSE06's adds to each of those the change from r²SCAN to HSE06 in the 128-site cell, where both relaxed the forms and the bands. HSE06 had no search of its own. The number of unpaired electrons was held, and a path on which it changes could be lower. There is no zero-point, thermal, spin–orbit or added dispersion term.", "known_errors": "Against measured barriers of interstitials, r²SCAN missed 13 in covalent semiconductors, mostly silicon, by 0.11 eV on average (at worst 0.75 too low); 5 of H, Li and He in TiO₂, SnO₂ and In₂O₃ by 0.42 eV on average (at worst 1.15 too low); and 10 loosely measured ones, most in nitrides, by 0.43 eV on average (at worst 1.15 too low). HSE06 did about as well. None was of a halogen or in HfO₂, ZrO₂ or Al₂O₃, and a measured barrier can include trapping or be along a harder direction. The search can miss a lower form or path. A second one, with other random starts and twice the effort, moved 3 of 97 barriers by over 0.1 eV. VASP, on the same structures, came within 0.02 eV of 18 r²SCAN barriers of closed-shell defects in hosts with a gap, on average, and 0.11 at worst.", "doubts": ["Some of these results are doubtful; see the notes after them."], "migration_barrier_eV": {"r2SCAN": 7.82, "HSE06": 7.91}, "r2SCAN_barrier_is_for_travel": "in all three dimensions", "directions": {"about": "These are r²SCAN's as relaxed, and those by extent count from form A. Directions and planes are in the conventional cell, and stand for their equivalents, which together may span more dimensions than one path does. All but the lowest had a lighter search, and so are upper bounds.", "r2SCAN_barriers_by_extent_of_travel_eV": {"in all three dimensions": 7.77}, "if_it_never_rests_on_a_host_site": {"r2SCAN_barrier_eV": 3.62, "from_a_form_whose_r2SCAN_energy_is_eV": 4.16, "which_is": "Ge 0.9 Å from a site of C, with a displaced C atom 2.2 Å from it. Nearest to the guest are 4 C at 1.75 to 1.86 Å and 2 C at 2.07 to 2.19 Å."}}, "path": {"about": "Structures and energies here are r²SCAN's as relaxed, before the final single points, and energies count from form A. A letter stands for all of a form's copies by symmetry, and a hop may be taken either way. Up to five of the lowest forms are listed, with those on the path. Other atoms than those named may lie well off their sites.", "forms": {"A": {"r2SCAN_energy_eV": 0.0, "is": "Ge on a site of C, with a displaced C atom 2.6 Å from it. Nearest to the guest are 4 C at 1.78 to 1.81 Å."}, "B": {"r2SCAN_energy_eV": 0.77, "is": "Ge on a site of C, with a displaced C atom 2.8 Å from it. Nearest to the guest are 4 C at 1.77 to 1.78 Å."}, "C": {"r2SCAN_energy_eV": 1.54, "is": "Ge on a site of C, with a displaced C atom 2.1 Å from it. Nearest to the guest are 4 C at 1.77 to 1.78 Å and 1 C at 2.11 Å."}, "D": {"r2SCAN_energy_eV": 2.12, "is": "Ge on a site of C, with a displaced C atom 2.1 Å from it. Nearest to the guest are 4 C at 1.78 to 1.81 Å and 1 C at 2.10 Å."}, "E": {"r2SCAN_energy_eV": 2.37, "is": "Ge on a site of C, with a displaced C atom 2.6 Å from it. Nearest to the guest are 4 C at 1.78 to 1.80 Å."}, "F": {"r2SCAN_energy_eV": 2.45, "is": "Ge on a site of C, with a displaced C atom 1.7 Å from it. Nearest to the guest are 4 C at 1.74 to 1.77 Å and 1 C at 1.99 Å."}, "G": {"r2SCAN_energy_eV": 4.49, "is": "Ge 0.7 Å from a site of C, with a displaced C atom 1.9 Å from it. Nearest to the guest are 5 C at 1.73 to 1.95 Å."}, "H": {"r2SCAN_energy_eV": 7.2, "is": "Ge 0.8 Å from a site of C, with a displaced C atom 2.0 Å from it. Nearest to the guest are 6 C at 1.87 to 2.01 Å and 2 C at 2.30 Å."}}, "hops": [{"hop": 1, "between": ["D", "A"], "largest_moves": "C by 0.7 Å", "r2SCAN_energies_along_it_eV": [2.12, 2.36, 1.5, 0.28, 0.0]}, {"hop": 2, "between": ["D", "C"], "largest_moves": "C by 0.5 Å and C by 0.4 Å", "r2SCAN_energies_along_it_eV": [2.12, 2.64, 2.24, 1.66, 1.54]}, {"hop": 3, "between": ["F", "C"], "largest_moves": "C by 0.7 Å", "r2SCAN_energies_along_it_eV": [2.45, 2.65, 3.15, 2.0, 1.54]}, {"hop": 4, "between": ["G", "F"], "largest_moves": "C by 0.8 Å and Ge by 0.6 Å", "r2SCAN_energies_along_it_eV": [4.49, 4.69, 4.93, 2.98, 2.45]}, {"hop": 5, "between": ["H", "G"], "largest_moves": "C by 1.0 Å and Ge by 0.5 Å", "r2SCAN_energies_along_it_eV": [7.2, 7.5, 7.77, 6.99, 4.49], "is_the_highest": true, "its_moments_or_occupations_change_on_the_way": true}], "a_sequence_of_hops_that_repeats": [1, 2, 3, 4, 5, 5, 4, 3, 2, 1], "at_the_highest_saddle": "Nearest to the guest are 5 C at 1.81 to 2.00 Å."}, "other_spins_with_energies_over_this_lowest_form": [{"unpaired_electrons": 0, "is_a_closed_shell": true, "lowest_form_eV": {"r2SCAN": 0.58, "HSE06": 0.44}, "top_of_its_path_eV": {"r2SCAN": 7.22, "HSE06": 7.2}}], "r2SCAN_as_relaxed_by_sites_in_the_supercell_eV": {"128": 7.65, "432": 7.78, "128, for the larger cell's form and saddle": 7.65}, "structures": {"about": "The cells are the host's r²SCAN ones. The atoms are those within 4.5 Å of the guest, in Å from it, as r²SCAN relaxed them. The saddle needn't lie beside the lowest form.", "space_group": "Fd-3m (227)", "conventional_cell_ang": [[3.56, 0.0, 0.0], [0.0, 3.56, 0.0], [0.0, 0.0, 3.56]], "supercell_ang": [[0.0, 10.68, 10.68], [10.68, 0.0, 10.68], [10.68, 10.68, 0.0]], "lowest_form": ["Ge 0.00 0.00 0.00", "C -1.04 -1.09 0.95", "C -1.04 0.95 -1.09", "C 1.29 0.89 0.89", "C 1.00 -1.07 -1.07", "C -0.62 1.62 1.62", "C -0.02 -1.89 1.74", "C -0.02 1.74 -1.89", "C 0.67 1.77 1.77", "C 1.94 -0.12 1.74", "C 1.94 1.74 -0.12", "C -1.94 -0.17 1.75", "C -1.94 1.75 -0.17", "C -1.82 -1.89 -0.06", "C -1.82 -0.06 -1.89", "C 1.82 -1.89 -0.09", "C 1.82 -0.09 -1.89", "C 0.02 -1.88 -1.88", "C 0.90 -0.96 2.58", "C 0.90 2.58 -0.96", "C -1.11 0.74 2.62", "C -1.11 2.62 0.74", "C -2.76 0.79 0.79", "C 0.89 -2.75 0.81", "C 0.89 0.81 -2.76", "C -2.69 -0.97 -0.97", "C 2.74 -1.00 0.81", "C 2.74 0.81 -1.00", "C -0.89 -2.75 -0.97", "C -0.89 -0.97 -2.75", "C -0.02 -0.06 3.45", "C -0.02 3.45 -0.06", "C 3.61 -0.09 -0.09", "C -3.61 -0.09 -0.09", "C 0.00 -3.64 -0.08", "C 0.00 -0.08 -3.64", "C 2.77 0.80 2.64", "C 2.77 2.64 0.80", "C -0.89 -2.78 2.62", "C -0.89 2.62 -2.78", "C -2.77 -1.02 2.62", "C -2.77 2.62 -1.02", "C 1.12 2.69 2.69", "C -2.71 -2.78 0.81", "C -2.71 0.81 -2.78", "C 2.70 -2.77 -0.97", "C 2.70 -0.97 -2.77", "C 0.89 -2.77 -2.77", "C -1.87 1.69 3.51", "C -1.87 3.51 1.69", "C 1.78 -1.85 3.48", "C 1.78 3.48 -1.85", "C -3.61 1.70 1.70", "C -1.80 -1.87 3.49", "C -1.80 3.49 -1.87", "C 3.62 1.71 1.71", "C 1.89 1.72 3.55", "C 1.89 3.55 1.72", "C 1.78 -3.64 1.70", "C 1.78 1.70 -3.64", "C 3.60 -1.88 1.70", "C 3.60 1.70 -1.88", "C -1.79 -3.65 1.70", "C -1.79 1.70 -3.65", "C -3.61 -1.89 1.71", "C -3.61 1.71 -1.89", "C -3.57 -1.86 -1.86", "C 3.58 -1.86 -1.87", "C -1.78 -3.64 -1.86", "C -1.78 -1.86 -3.64", "C 1.79 -3.65 -1.86", "C 1.79 -1.86 -3.65"], "highest_saddle": ["Ge 0.00 0.00 0.00", "C 0.94 0.58 1.43", "C 0.96 -1.42 -0.64", "C -1.26 -1.28 0.49", "C 0.09 1.33 -1.39", "C -1.93 -0.39 -0.37", "C -0.89 -1.15 1.76", "C 1.82 1.40 0.46", "C -1.96 1.24 0.50", "C 1.83 -0.48 -1.45", "C -1.69 -0.33 -1.72", "C 0.91 2.26 -0.48", "C 0.93 0.44 -2.32", "C -0.03 1.38 2.28", "C -0.03 -2.27 -1.44", "C -0.94 2.18 1.33", "C 2.66 0.44 -0.47", "C 1.74 -2.22 0.40", "C -0.88 -1.35 -2.37", "C 1.75 -0.43 2.23", "C -1.87 -0.36 2.42", "C -0.04 3.09 0.42", "C -1.99 -2.44 0.25", "C -0.04 -2.20 2.31", "C -2.81 0.44 1.45", "C 2.62 -1.32 1.31", "C 0.01 -0.45 -3.22", "C -0.91 2.18 -2.23", "C -2.98 -1.46 -0.36", "C -0.94 0.51 3.21", "C -0.98 -3.20 -0.57", "C 0.81 -3.07 1.30", "C -2.72 2.17 -0.45", "C 0.88 -1.32 3.16", "C 3.53 -0.45 0.42", "C -2.72 0.46 -2.36", "C 2.68 2.26 1.33", "C 2.69 -1.35 -2.30", "C -1.81 3.07 -1.34", "C -3.75 -0.50 0.55", "C 1.77 3.13 -1.36", "C 1.78 1.33 -3.18", "C -1.81 1.35 -3.19", "C 0.85 2.26 3.14", "C 0.85 -3.15 -2.30", "C 3.54 1.34 -1.36", "C -0.07 -4.00 0.41", "C -3.60 1.30 -1.36", "C -0.04 -0.43 4.04", "C -0.93 3.98 -0.46", "C 2.65 0.45 3.11", "C 2.63 -3.13 -0.47", "C 2.65 2.23 -2.26", "C -0.92 0.44 -4.07", "C 1.75 3.12 2.22", "C -1.84 3.10 2.21", "C 1.76 -2.24 -3.17", "C 0.85 3.99 1.32", "C -1.82 -2.24 -3.19", "C 0.88 -1.35 -4.07", "C 3.54 1.34 2.22", "C -2.73 -3.16 1.33", "C 3.54 -2.24 -1.37", "C -0.03 3.10 -3.13", "C -2.75 -1.33 3.18"]}, "notes_on_the_results": {"doubts": ["If the spin changes on the way, to 0 unpaired electrons, the barrier in r²SCAN could be as low as 7.22 eV, or lower if opposite spins part. The crossing between the spins wasn't calculated.", "If the spin changes on the way, to 0 unpaired electrons, the barrier in HSE06 could be as low as 7.20 eV, or lower if opposite spins part. The crossing between the spins wasn't calculated."]}, "warnings_in_any_run_including_those_set_aside": {"cutoff_below_recommended": "The cutoff of 420 eV is below the recommended 500 eV.", "neb_end_point": "The last end point is at least 2.348 eV higher than another geometry on the same side of the energy maximum, so the barrier from this end point is underestimated.", "barrier_in_doubt": "The path is highest at an end point, so it has no barrier, to the accuracy of force_tolerance.", "lost_moment": "An atom or the cell lost its initial magnetic moment.", "changed_spin": "The magnetic moment of an atom or the cell changed by 0.1 Bohr magnetons between two SCF runs.", "neb_electronic_states": "The barrier may be based on energies from two different electronic states."}, "run_times": ["a first look at one charge, with several r²SCAN relaxations side by side, in our DFT code (129 atoms): 96 s on 16 vCPUs (AMD EPYC).", "a stretch of the search, which is many r²SCAN relaxations and elastic bands, in our DFT code, 10 runs (129 to 433 atoms): 214 to 6,713 s each on 16 vCPUs (AMD EPYC).", "r²SCAN single point, in our DFT code, 6 runs (129 atoms): 8 to 14 s each on 16 vCPUs (AMD EPYC).", "r²SCAN single point, at the higher cutoff and on the finer mesh, in our DFT code, 4 runs (433 atoms): 57 to 138 s each on 16 vCPUs (AMD EPYC).", "relaxations in r²SCAN and then in HSE06, in our DFT code, 2 runs (129 atoms): 85 to 125 s each on 16 vCPUs (AMD EPYC).", "elastic bands in r²SCAN and then in HSE06, with their ends' relaxations, in our DFT code, 2 runs (129 atoms): 325 to 726 s each on 16 vCPUs (AMD EPYC).", "HSE06 single point, in our DFT code, 2 runs (129 atoms): 40 to 63 s each on 16 vCPUs (AMD EPYC).", "r²SCAN single points that test a closed shell against spin-polarised states, in our DFT code (433 atoms): 275 s on 16 vCPUs (AMD EPYC).", "r²SCAN and HSE06 single points that test a closed shell against spin-polarised states, in our DFT code, 2 runs (129 atoms): 196 to 218 s each on 16 vCPUs (AMD EPYC)."]}